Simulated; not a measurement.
{"formula": "Tl5SbS4Cl2", "space_group": "Amm2", "property": "electric field gradients and quadrupole couplings", "method": {"name": "r²SCAN+rVV10", "program": "dft", "known_error": "In our tests on 74 crystals, 83 quadrupole couplings of various elements lay typically 10% from the measured ones, and within 25% four times in five, though small ones can be far off."}, "notes": ["The gradients are for atoms at rest. Vzz is the tensor's principal value of largest size. A coupling is the size of eQVzz/h, for the isotope's tabulated quadrupole moment Q (Stone, IAEA, INDC(NDS)-0833, 2021). A site's number counts its element's sites in the structure's order.", "Spin–orbit coupling is left out, which can move the gradients at and beside Tl and Sb. In our tests it moved some heavy elements' by next to nothing, and Bi's in Bi₂Se₃ by over half.", "We haven't compared a gradient at Tl1 and Tl2 with measurement, so the known error doesn't cover it.", "The remaining notes are on the crystal's structure and ground state.", "Without spin–orbit coupling, the gap in r²SCAN+rVV10 of a halide of Tl or Pb is typically about 10% too narrow."], "caution": "The crystal's structure or ground state is in some doubt; see the notes after the results.", "values": {"sites": {"Tl1": {"Vzz_1e21_V_per_m2": -6.37, "asymmetry": 0.04}, "Tl2": {"Vzz_1e21_V_per_m2": -5.57, "asymmetry": 0.34}, "Sb": {"Vzz_1e21_V_per_m2": -2.51, "asymmetry": 0.36, "isotope": "121Sb", "quadrupole_coupling_size_MHz": 32.9, "highest_NQR_line_MHz": 9.63}, "S1": {"Vzz_1e21_V_per_m2": 17.6, "asymmetry": 0.14, "isotope": "33S", "quadrupole_coupling_size_MHz": 29.6, "highest_NQR_line_MHz": 14.8}, "S2": {"Vzz_1e21_V_per_m2": 17.0, "asymmetry": 0.12, "isotope": "33S", "quadrupole_coupling_size_MHz": 28.5, "highest_NQR_line_MHz": 14.3}, "Cl": {"Vzz_1e21_V_per_m2": -3.23, "asymmetry": 0.19, "Vzz_axis": "at 84° to its shortest bond (to Tl)", "isotope": "35Cl", "quadrupole_coupling_size_MHz": 6.37, "highest_NQR_line_MHz": 3.21}}}, "structure": {"cell": {"a": 9.85, "b": 9.74, "c": 7.547}, "sites": [["Tl", "2a", 0, 0, 0], ["Tl", "8f", 0.2532, 0.1851, 0.4156], ["Sb", "2b", 0.5, 0, 0.8638], ["S", "4c", 0.2996, 0, 0.0333], ["S", "4e", 0.5, 0.1999, 0.6927], ["Cl", "4d", 0, 0.1993, 0.6959]], "relaxed_in": "r²SCAN+rVV10", "starting_structure": "a calculated one from the Alexandria database"}, "ground_state": {"method": "r²SCAN+rVV10", "program": "dft", "energy_above_hull_meV_per_atom": 43, "magnetic_order": "none"}, "notes_on_the_results": {"notes": ["By Löwdin's projections, Cl's p orbital along the axis of Vzz holds 1.86 electrons, and the two across it 1.79 each on average. These counts move charge from anions to cations, so they compare only between sites with like neighbours, and to about 0.03 electron. In our tests an imbalance of under 0.2 electron followed the gradient poorly.", "The remaining notes are on the crystal's structure and ground state.", "The crystal's relaxation moved far from the starting structure."]}, "run_times": {"this_property": ["r²SCAN+rVV10 single point with electric field gradients (12 atoms, 108 k-points): 61 s on 4 vCPUs (Intel Xeon).", "r²SCAN+rVV10 single point (12 atoms, 108 k-points): 69 s on 4 vCPUs (Intel Xeon).", "Together these used 8.7 vCPU-minutes."]}}